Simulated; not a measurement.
{"formula": "K2CdNiCl6", "space_group": "R-3m", "property": "Bader charges", "method": {"name": "r²SCAN+U+rVV10 (U = 2.4 eV on Ni), with Bader's analysis of the density", "program": "our DFT code", "known_error": "In our tests on over 100 crystals, our DFT code's and VASP's mean charges of an element differed by 0.01 e in the median, and by about 0.3 e at most, in perchlorates, where our DFT code's match a calculation with all the electrons."}, "notes": ["A Bader charge is not an oxidation state: in a salt it's usually smaller, and in an alloy it also counts how the atoms share the space.", "Our own script averages the atoms' charges, and gives any maximum of the density on a bond between two like atoms of a non-metal or metalloid to those atoms.", "The remaining notes are on the crystal's structure and ground state.", "In our tests on five chlorides and bromides, the gap in r²SCAN with a U was up to 1.5 eV too narrow.", "r²SCAN+U+rVV10 can choose the wrong magnetic order, or give one to a crystal that really has none."], "values": {"mean_charges_e": {"K": 0.9, "Cd": 1.22, "Ni": 1.17, "Cl": -0.7}, "mean_basin_volumes_Å3": {"K": 23.1, "Cd": 14.9, "Ni": 10.0, "Cl": 30.1}}, "structure": {"cell": {"a": 6.974, "c": 35.843}, "sites": [["K", "6c", 0, 0, 0.1279], ["K", "6c", 0, 0, 0.2957], ["Cd", "6c", 0, 0, 0.414], ["Ni", "3a", 0, 0, 0], ["Ni", "3b", 0, 0, 0.5], ["Cl", "18h", 0.1606, 0.8394, 0.0389], ["Cl", "18h", 0.1644, 0.8356, 0.4608]], "relaxed_in": "r²SCAN+U+rVV10 (U = 2.4 eV on Ni)", "starting_structure": "a calculated one from the Alexandria database"}, "ground_state": {"method": "r²SCAN+U+rVV10", "program": "our DFT code", "energy_above_hull_meV_per_atom": 50, "magnetic_order": "antiferromagnetic"}, "run_times": {"this_property": ["Our DFT code, r²SCAN+U+rVV10 single point with Bader charges (40 atoms, 54 k-points, spin-polarised): 2.0 min on 16 vCPUs (Intel Xeon)."]}}